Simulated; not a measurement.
{"material": "amorphous Ti₀.₇Si₀.₃O₂ on monolayer MoS₂", "family": "amorphous insulators on monolayer channels", "design": {"channel": "MoS2", "host": "Ti", "guest": "Si", "share": 0.3, "nitrogen": 0}, "what": "one cell of amorphous Ti₀.₇Si₀.₃O₂", "formula": "Ti25O72Si11", "method": "Quenched from the melt with the learned potential PET-MAD, which also gave the vibrations, and relaxed with its cell in r²SCAN (our DFT code). The gap with vibrations is from one snapshot, so its difference from the gap at rest is noisy. A gap is at Γ. It passes over one filled level for every 20 anions, and up to as many empty ones that are spread over fewer than ten atoms. The number of empty levels that are passed over is 3 in r²SCAN, 2 in HSE06, and in dielectric-dependent PBE0 2 at rest and 4 in the snapshot. So those four gaps may not all end on the same level. With 2 empty levels passed over in each, and the same filled ones, the gaps would be 3.79, 5.04, 6.30 and 5.96 eV. Our DFT code is version 0.2.0, and VASP is version 6.6.1, in our patched build r10. PET-MAD gives forces in two ways, as the gradient of its energy and by a quicker direct prediction, which needn't agree with it. This cell was quenched with the gradient, and the glasses in the method's own check against measurements with the direct forces. The optical permittivity is from r²SCAN in VASP.", "check_against_measurements": {"summary": "This method failed its check, against 20 barriers for holes by photoemission on MoS₂ and WS₂ of one or more layers. A change of insulator was 1.31 eV off (root mean square), where 0.5 was allowed and predicting no change gives 1.28. The values were 1.0 eV off, and the worst, one each of TiO₂ and ZnO, 2.5 eV. Three changes of channel on silica were 0.95 eV off, against 0.57. Six conduction edges by internal photoemission were from 0.4 eV too low to 1.4 eV too high. These figures are from before hydrogen was tethered to the anions in the melt. The channel's gap, which the barrier for electrons subtracts, is unchecked, as are the density, the permittivity and the bonds.", "properties": {}}, "caveats": ["By our own rule, a cell is partly crystallised if its cations' strongest Bragg peak is over half a perfect crystal's. Glassy ones have 0.15 to 0.4 of it, and some lie between.", "The hybrid's gaps of these glasses can miss those of real films by about 2 eV either way. Silica's is 9.9 eV against a measured 8.9 (Afanas'ev and Stesmans, 2000)."], "quench_ps": 13.8, "partly_crystallised": false, "density_g_cm3": 2.561, "optical_permittivity_zz": 3.348, "gap_ev": {"r2scan": 3.801, "hse06": 5.04, "dielectric_dependent_pbe0": 6.304, "dielectric_dependent_pbe0_with_vibrations": 6.038}, "cations": {"Si": {"anions_around": 4.0, "median_bond_angstrom": 1.628}, "Ti": {"anions_around": 4.48, "median_bond_angstrom": 1.825}}, "largest_force_left_ev_angstrom": 0.06, "structure_from_learned_potential": {"lattice_angstrom": [[12.042, 0.0, 0.0], [0.0, 12.042, 0.0], [0.0, 0.0, 12.042]], "sites_fractional": [["O", 0.2061, 0.112, 0.7298], ["Si", 0.129, 0.0414, 0.2732], ["O", 0.357, 0.4756, 0.5106], ["O", 0.132, 0.0873, 0.9576], ["Ti", 0.7087, 0.5066, 0.9423], ["Si", 0.2652, 0.2151, 0.665], ["O", 0.3173, 0.7121, 0.6024], ["O", 0.5587, 0.0151, 0.4965], ["Si", 0.9021, 0.7741, 0.5426], ["O", 0.1172, 0.596, 0.2895], ["O", 0.259, 0.7175, 0.1644], ["O", 0.6129, 0.6869, 0.7341], ["Ti", 0.0975, 0.0526, 0.8164], ["O", 0.0991, 0.445, 0.9086], ["O", 0.9697, 0.1192, 0.7748], ["O", 0.7676, 0.547, 0.2519], ["Ti", 0.2813, 0.5561, 0.6124], ["Ti", 0.7082, 0.8861, 0.2745], ["O", 0.6506, 0.3454, 0.1955], ["O", 0.9871, 0.7341, 0.641], ["O", 0.3944, 0.3094, 0.3059], ["O", 0.1925, 0.1158, 0.3697], ["O", 0.7578, 0.3517, 0.4105], ["O", 0.5719, 0.4914, 0.8816], ["O", 0.0638, 0.1303, 0.1931], ["Ti", 0.5893, 0.0867, 0.0785], ["Ti", 0.481, 0.831, 0.9083], ["O", 0.7717, 0.7708, 0.5785], ["O", 0.9446, 0.5919, 0.0725], ["O", 0.3599, 0.4873, 0.9153], ["O", 0.1766, 0.7641, 0.4152], ["O", 0.6789, 0.9316, 0.673], ["O", 0.542, 0.7856, 0.5543], ["Ti", 0.4758, 0.7274, 0.6717], ["Ti", 0.6358, 0.0185, 0.8091], ["Ti", 0.1103, 0.2058, 0.4598], ["O", 0.6931, 0.1869, 0.0426], ["O", 0.199, 0.9585, 0.1935], ["O", 0.6509, 0.9912, 0.1812], ["O", 0.1436, 0.931, 0.5589], ["Ti", 0.2554, 0.3899, 0.8725], ["O", 0.028, 0.2849, 0.3668], ["Ti", 0.3045, 0.8599, 0.1431], ["O", 0.8446, 0.2503, 0.1814], ["O", 0.8056, 0.5197, 0.8295], ["O", 0.9837, 0.4302, 0.2071], ["O", 0.4221, 0.5794, 0.7271], ["O", 0.1821, 0.5195, 0.1058], ["Ti", 0.1689, 0.1915, 0.0628], ["Si", 0.2259, 0.5953, 0.2078], ["O", 0.3742, 0.8745, 0.0076], ["Ti", 0.9862, 0.2794, 0.2178], ["Ti", 0.4603, 0.9552, 0.3632], ["Si", 0.8581, 0.4296, 0.7454], ["O", 0.0615, 0.3029, 0.076], ["O", 0.7898, 0.7788, 0.2024], ["Ti", 0.2504, 0.8325, 0.522], ["Ti", 0.4048, 0.4476, 0.3664], ["O", 0.4865, 0.1754, 0.1401], ["Ti", 0.7156, 0.7935, 0.742], ["O", 0.7831, 0.4221, 0.634], ["O", 0.3286, 0.5391, 0.275], ["Ti", 0.0429, 0.4725, 0.0761], ["Ti", 0.6842, 0.4363, 0.3092], ["O", 0.4258, 0.0967, 0.3271], ["O", 0.55, 0.4826, 0.3628], ["O", 0.7668, 0.3913, 0.0206], ["Ti", 0.084, 0.6465, 0.4233], ["Si", 0.8521, 0.1791, 0.7531], ["O", 0.0613, 0.6495, 0.8393], ["O", 0.7574, 0.1055, 0.8165], ["Si", 0.7402, 0.2931, 0.1086], ["O", 0.0183, 0.1041, 0.5206], ["O", 0.3037, 0.308, 0.754], ["O", 0.3558, 0.9116, 0.4592], ["Ti", 0.7409, 0.3033, 0.5514], ["Si", 0.4579, 0.5598, 0.859], ["O", 0.7149, 0.6251, 0.0332], ["Si", 0.0361, 0.9755, 0.4874], ["Ti", 0.9957, 0.7742, 0.7847], ["Ti", 0.5132, 0.1357, 0.5856], ["O", 0.5974, 0.2585, 0.5603], ["O", 0.1814, 0.2725, 0.5756], ["O", 0.9391, 0.6959, 0.4391], ["O", 0.0477, 0.965, 0.3521], ["Si", 0.0798, 0.5236, 0.799], ["O", 0.8598, 0.306, 0.8011], ["O", 0.3687, 0.1696, 0.5904], ["Ti", 0.6554, 0.8876, 0.5125], ["O", 0.983, 0.474, 0.7201], ["O", 0.4338, 0.8407, 0.7668], ["O", 0.6378, 0.8616, 0.8643], ["O", 0.9325, 0.9036, 0.5275], ["Si", 0.3933, 0.1925, 0.2366], ["O", 0.5514, 0.0242, 0.945], ["O", 0.1529, 0.5702, 0.5337], ["O", 0.4697, 0.6812, 0.9207], ["O", 0.2512, 0.2836, 0.9737], ["O", 0.5392, 0.0966, 0.7255], ["O", 0.8185, 0.1931, 0.6219], ["O", 0.4147, 0.8877, 0.235], ["Ti", 0.8165, 0.6403, 0.1442], ["O", 0.2014, 0.505, 0.7406], ["O", 0.8495, 0.7834, 0.8134], ["O", 0.5849, 0.8504, 0.3589], ["O", 0.7626, 0.9297, 0.4067], ["O", 0.0721, 0.9023, 0.8076], ["O", 0.2772, 0.1787, 0.1707]]}, "structure_after_r2scan": {"lattice_angstrom": [[12.143, 0.168, 0.048], [0.168, 11.918, -0.113], [0.048, -0.113, 11.911]], "sites_fractional": [["O", 0.206, 0.1122, 0.7282], ["Si", 0.1258, 0.0426, 0.2773], ["O", 0.3574, 0.478, 0.5105], ["O", 0.1333, 0.0855, 0.9575], ["Ti", 0.7033, 0.5028, 0.938], ["Si", 0.2659, 0.2154, 0.6669], ["O", 0.3208, 0.7189, 0.6042], ["O", 0.5609, 0.0146, 0.4968], ["Si", 0.9047, 0.7834, 0.5404], ["O", 0.1226, 0.5985, 0.2866], ["O", 0.2573, 0.7129, 0.1515], ["O", 0.6163, 0.6838, 0.7319], ["Ti", 0.0997, 0.0493, 0.8143], ["O", 0.1005, 0.4397, 0.9042], ["O", 0.9686, 0.1109, 0.7735], ["O", 0.7671, 0.5397, 0.2521], ["Ti", 0.2823, 0.5632, 0.6134], ["Ti", 0.707, 0.8827, 0.2718], ["O", 0.646, 0.3425, 0.1948], ["O", 0.989, 0.7373, 0.6369], ["O", 0.3932, 0.309, 0.3099], ["O", 0.19, 0.1159, 0.3746], ["O", 0.7579, 0.3409, 0.4073], ["O", 0.568, 0.4883, 0.8773], ["O", 0.0634, 0.132, 0.195], ["Ti", 0.5854, 0.085, 0.0784], ["Ti", 0.4845, 0.8396, 0.9107], ["O", 0.7754, 0.7711, 0.5751], ["O", 0.9394, 0.5842, 0.0667], ["O", 0.3573, 0.4955, 0.9182], ["O", 0.1895, 0.7716, 0.407], ["O", 0.6778, 0.9303, 0.6742], ["O", 0.5434, 0.7845, 0.5531], ["Ti", 0.4793, 0.7297, 0.6736], ["Ti", 0.6371, 0.019, 0.8085], ["Ti", 0.1094, 0.2129, 0.4647], ["O", 0.6948, 0.1765, 0.0452], ["O", 0.1974, 0.9564, 0.1973], ["O", 0.6388, 0.9878, 0.1838], ["O", 0.1392, 0.9322, 0.5617], ["Ti", 0.2582, 0.3918, 0.8777], ["O", 0.0237, 0.2891, 0.3706], ["Ti", 0.3036, 0.8563, 0.1445], ["O", 0.8442, 0.2545, 0.1798], ["O", 0.8045, 0.5189, 0.8279], ["O", 0.9885, 0.434, 0.2118], ["O", 0.4211, 0.5832, 0.7276], ["O", 0.1842, 0.5112, 0.1021], ["Ti", 0.1697, 0.1919, 0.0624], ["Si", 0.2289, 0.5923, 0.2015], ["O", 0.3759, 0.8828, 0.0122], ["Ti", 0.9839, 0.2818, 0.2204], ["Ti", 0.4601, 0.9515, 0.3643], ["Si", 0.8594, 0.4258, 0.7428], ["O", 0.0562, 0.3009, 0.0736], ["O", 0.7903, 0.7739, 0.1984], ["Ti", 0.2532, 0.8383, 0.5229], ["Ti", 0.4075, 0.4505, 0.3657], ["O", 0.4824, 0.1798, 0.1365], ["Ti", 0.718, 0.79, 0.742], ["O", 0.7844, 0.4179, 0.6312], ["O", 0.3334, 0.5403, 0.2694], ["Ti", 0.044, 0.4682, 0.0762], ["Ti", 0.6831, 0.4319, 0.311], ["O", 0.4256, 0.0925, 0.3224], ["O", 0.5512, 0.484, 0.3672], ["O", 0.7583, 0.3836, 0.0143], ["Ti", 0.0919, 0.6598, 0.4197], ["Si", 0.8514, 0.1736, 0.7523], ["O", 0.0571, 0.6458, 0.8379], ["O", 0.7578, 0.1037, 0.819], ["Si", 0.7373, 0.2888, 0.1069], ["O", 0.0194, 0.1141, 0.5284], ["O", 0.308, 0.3053, 0.7597], ["O", 0.3584, 0.9216, 0.4689], ["Ti", 0.7379, 0.2978, 0.5504], ["Si", 0.4558, 0.5632, 0.8601], ["O", 0.7075, 0.6204, 0.034], ["Si", 0.0325, 0.9831, 0.4933], ["Ti", 0.9963, 0.7744, 0.7841], ["Ti", 0.5145, 0.1382, 0.5873], ["O", 0.5938, 0.2622, 0.5602], ["O", 0.1832, 0.2794, 0.5807], ["O", 0.9474, 0.714, 0.4293], ["O", 0.0426, 0.9703, 0.3562], ["Si", 0.0792, 0.5185, 0.7946], ["O", 0.8619, 0.3026, 0.7998], ["O", 0.3692, 0.1676, 0.59], ["Ti", 0.6561, 0.8841, 0.5111], ["O", 0.9835, 0.4674, 0.7164], ["O", 0.439, 0.8497, 0.7676], ["O", 0.6415, 0.8604, 0.8655], ["O", 0.9279, 0.9164, 0.5368], ["Si", 0.3906, 0.1921, 0.2365], ["O", 0.5467, 0.0199, 0.9448], ["O", 0.156, 0.5839, 0.534], ["O", 0.4727, 0.6871, 0.9198], ["O", 0.2537, 0.2852, 0.9797], ["O", 0.541, 0.103, 0.7291], ["O", 0.8136, 0.1848, 0.6211], ["O", 0.409, 0.8714, 0.2445], ["Ti", 0.8121, 0.6316, 0.1418], ["O", 0.2021, 0.5045, 0.7373], ["O", 0.8513, 0.7865, 0.8136], ["O", 0.5879, 0.8441, 0.3574], ["O", 0.7621, 0.9263, 0.4044], ["O", 0.0792, 0.8977, 0.8083], ["O", 0.2743, 0.1779, 0.1744]]}, "run_times": ["r²SCAN and HSE06 on the channel in our DFT code, 2 runs (3 to 12 atoms): 8 to 30 s each on 16 vCPUs (AMD EPYC, Intel Xeon).", "melt and quench of the film with PET-MAD, 16 runs (132 atoms): 2,001 to 2,601 s each on 4 vCPUs (AMD EPYC).", "relaxation of the sheet on the film with PET-MAD and D3, 16 runs (168 atoms): 571 to 911 s each on 4 vCPUs (AMD EPYC).", "r²SCAN+rVV10 relaxation of the stack in our DFT code, 16 runs (168 atoms): 74 to 304 s each on 16 vCPUs (AMD EPYC, Intel Xeon).", "melt, quench and vibrations of the glass with PET-MAD, on its energy's gradient, 6 runs (108 atoms): 2,874 to 3,163 s each on 4 vCPUs (Intel Xeon).", "r²SCAN relaxation of the glass in our DFT code, 6 runs (108 atoms): 190 to 304 s each on 16 vCPUs (AMD EPYC).", "levels of the glass in our DFT code, once with HSE06 and twice with dielectric-dependent PBE0, 6 runs (108 atoms): 334 to 1,108 s each on 16 vCPUs (AMD EPYC, Intel Xeon)."]}